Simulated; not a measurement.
{"formula": "Ca2Ir3Al9", "space_group": "C2/c", "property": "plasma frequency and Fermi velocity", "method": {"name": "r²SCAN", "program": "The DFT code and BoltzTraP2 26.3.1", "known_error": "In our tests on 28 metals, its plasma frequencies missed the measured ones by 13% in the median and were mostly too high, most of all in the magnets Fe and FeSn, at 1.7 and 2.6 times the measured."}, "notes": ["BoltzTraP2 interpolated the bands from 2613 irreducible k-points. The sums over the Fermi surface are at 300 K, without spin–orbit coupling. The plasma frequency is Drude's, unscreened. All electrons are taken to have one mean free path λ, which isn't calculated. Correlations that make electrons heavier are left out."], "values": {"plasma_frequency_eV": 3.35, "rms_fermi_velocity_1e5_m_per_s": 4.53, "resistivity_times_mean_free_path_1e-16_ohm_m2": 21.5, "lowest_plasma_frequency_eV": 2.09, "highest_plasma_frequency_eV": 3.96, "resistivity_times_mean_free_path_along_best_axis_1e-16_ohm_m2": 16.4, "resistivity_times_mean_free_path_along_worst_axis_1e-16_ohm_m2": 47.3}, "structure": {"cell": {"a": 13.059, "b": 7.494, "c": 10.579, "beta": 114.19}, "sites": [["Ca", "8f", 0.1685, 0.0833, 0.2493], ["Ir", "4c", 0.25, 0.25, 0], ["Ir", "8f", 0.0861, 0.2422, 0.5004], ["Al", "4e", 0, 0.3712, 0.25], ["Al", "8f", 0.0606, 0.0866, 0.9312], ["Al", "8f", 0.099, 0.4171, 0.052], ["Al", "8f", 0.1035, 0.3144, 0.7483], ["Al", "8f", 0.2259, 0.4182, 0.4342]], "relaxed_in": "r²SCAN", "starting_structure": "a calculated one from the Alexandria database"}, "ground_state": {"method": "r²SCAN", "program": "dft", "energy_above_hull_meV_per_atom": 0, "magnetic_order": "none"}, "notes_on_the_results": {"notes": ["The plasma frequency is 3.96 eV at 5° from a, 3.68 along b and 2.09 at 5° from the normal to the ab plane, with a root mean square of 3.35. On their own k-mesh, these sums have 0.35 states per eV and atom at the Fermi level.", "The resistivity times λ is 16.4 × 10⁻¹⁶ Ω m² at 4° from a, 17.4 along b and 47.3 at 4° from the normal to the ab plane, with a harmonic mean of 21.5."]}, "run_times": {"this_property": ["r²SCAN single point with band energies, 13 runs (28 atoms, 108 k-points): from 27 s (bands at 58 k-points) to 1.8 min (bands at 653 k-points) on 16 vCPUs (Intel Xeon), summing to 13 min.", "BoltzTraP2, band interpolation and Boltzmann transport, 5 runs (28 atoms): from 2 s (9 bands, 58 irreducible k-points) to 35 s (10 bands, 2,613 irreducible k-points) on 4 vCPUs (AMD EPYC), summing to 51 s.", "Together these used 3.5 vCPU-hours."]}}